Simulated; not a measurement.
{"formula": "RbGd(SeO4)2", "space_group": "C2/m", "property": "band gap", "method": {"name": "HSE06, without phonons or spin–orbit coupling", "program": "dft", "known_error": "In our tests on 19 crystals other than halides to which it gave over 6 eV, HSE06 missed the measured gap, mostly an edge of absorption, by 0.65 eV on average, and was usually too narrow."}, "notes": ["The least direct gap is taken within one spin.", "HSE06 with spin–orbit coupling isn't set up here for magnets.", "Coordinates of k are in the reciprocal axes of the conventional cell.", "The remaining notes are on the crystal's structure and ground state.", "r²SCAN can choose the wrong magnetic order, or give one to a crystal that really has none."], "caution": "The crystal's structure or ground state is in some doubt; see the notes after the results.", "structure": {"cell": {"a": 9.061, "b": 5.788, "c": 8.591, "beta": 93.74}, "sites": [["Rb", "2a", 0, 0, 0], ["Gd", "2c", 0, 0, 0.5], ["Se", "4i", 0.3725, 0, 0.7185], ["O", "4i", 0.2438, 0, 0.5737], ["O", "4i", 0.3093, 0, 0.8898], ["O", "8j", 0.0239, 0.2685, 0.3051]], "relaxed_in": "r²SCAN", "starting_structure": "a guess, made by putting other elements into another crystal's structure, and relaxing or resizing it with learned potentials"}, "values": {"band_gap_eV": 6.09, "gap_type": "between opposite spins", "valence_top_at": "zone-boundary point k = (1, 0, 0)", "conduction_bottom_at": "Γ", "least_direct_gap_eV": 6.12, "least_direct_gap_at": "Γ", "band_gap_with_spin_orbit_eV": null}, "ground_state": {"method": "r²SCAN", "program": "dft", "energy_above_hull_meV_per_atom": 0, "band_gap_eV": 4.78, "magnetic_order": "ferromagnetic", "kind_of_order_is_decided_in_this_method": false}, "notes_on_the_results": {"notes": ["The valence top is in the minority spin, and the conduction bottom in the other.", "The remaining notes are on the crystal's structure and ground state.", "Learned potentials relaxed some other structures of this formula and put them higher, and DFT didn't calculate them, so one may still be lower.", "The magnetic order is undecided, since the lowest states are too close to rank with confidence.", "The gap depends on the order: in r²SCAN and on the same k-points, another state, with opposed spins and no net moment, has a gap that is 0.07 eV wider."]}, "run_times": {"this_property": ["HSE06 single point with band energies (12 atoms, 24 k-points, bands at 4 k-points, spin-polarised): 26 s on 16 vCPUs (Intel Xeon)."]}}